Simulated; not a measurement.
{"formula": "Bi2ZnS4", "space_group": "C2/m", "property": "band gap", "method": {"name": "HSE06, without phonons or spin–orbit coupling, but for the values that name the coupling", "program": "dft", "known_error": "In our tests on 56 compounds of Tl, Pb or Bi, HSE06 without spin–orbit coupling missed the measured gap by 0.5 eV on average, and was usually too wide."}, "notes": ["HSE06's band edges were sought on its k-mesh, at points where the ground state's bands lie at or near their edges, and where its own levels pointed to a narrower gap. So a place that symmetry doesn't fix is usually taken from those bands, and is only rough.", "The change that spin–orbit coupling makes to the gap is from HSE06 made self-consistent with it.", "In our tests on 16 gaps under 4 eV, HSE06 with the coupling was 0.2 eV narrower than measured on average, and it can be 1 eV narrower in an ionic crystal.", "Coordinates of k are in the reciprocal axes of the conventional cell."], "structure": {"cell": {"a": 12.78, "b": 3.99, "c": 14.508, "beta": 115.72}, "sites": [["Bi", "4i", 0.2229, 0, 0.3714], ["Bi", "4i", 0.3514, 0, 0.136], ["Zn", "2a", 0, 0, 0], ["Zn", "2c", 0, 0, 0.5], ["S", "4i", 0.0097, 0, 0.1622], ["S", "4i", 0.153, 0, 0.6661], ["S", "4i", 0.335, 0, 0.9515], ["S", "4i", 0.3935, 0, 0.5573]], "relaxed_in": "r²SCAN", "starting_structure": "a calculated one from the Open Quantum Materials Database"}, "values": {"band_gap_eV": 2.04, "gap_type": "indirect", "valence_top_at": "near k = (0, 0.31, 0)", "conduction_bottom_at": "near k = (0.82, 0, 0)", "least_direct_gap_eV": 2.15, "least_direct_gap_at": "near k = (0.76, 0, −0.05)", "band_gap_with_spin_orbit_eV": 1.6, "least_direct_gap_with_spin_orbit_eV": 1.7}, "ground_state": {"method": "r²SCAN", "program": "dft", "energy_above_hull_meV_per_atom": 68, "band_gap_eV": 1.66, "band_gap_with_spin_orbit_eV": 1.23, "magnetic_order": "none"}, "run_times": {"this_property": ["HSE06 single point with band energies, 2 runs (14 atoms): 13 s (15 k-points, bands at 3 k-points) and 28 s (36 k-points, bands at 11 k-points) on 16 vCPUs (AMD EPYC).", "HSE06+SOC single point with band energies (14 atoms, 15 k-points, bands at 3 k-points): 82 s on 16 vCPUs (AMD EPYC).", "Together these used 33 vCPU-minutes."]}}